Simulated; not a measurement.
{"formula": "Pu3SnH", "space_group": "Pm-3m", "property": "magnetic ground state among collinear orders", "method": {"name": "r²SCAN", "program": "dft", "known_error": "On compounds of Ce, Yb and the actinides in our tests, it told rightly whether a magnet has a net moment or is an antiferromagnet in 29 of 41, and gave moments to 30 of 43 that have no magnetic order."}, "notes": ["The moments are spins alone, and a site's is that within a sphere whose radius is about 0.4 of its atom's shortest bond.", "The values with spin–orbit coupling rest on a further run, with no atom moved and the spins started along c. All the others leave it out. A small change in an actinide's spin doesn't show that the coupling matters little.", "The polarisation is averaged over about 0.1 eV.", "A partly filled 5f shell has several states in r²SCAN, and a calculation can end in one that is up to 0.1 eV per atom above the lowest, with another gap and another ranking of the magnetic orders. In our tests, r²SCAN's volumes for metals with moments on plutonium ran from 6% too small to 10% too large.", "The moments on plutonium are the spins alone, without the orbital moment, which opposes the spin and is usually as large or larger. The real moments on plutonium, and their order, may be quite different, and in many such metals they vanish. With five 5f electrons plutonium's real moment is about 1 μB at most, and with six it is zero, so a larger spin here doesn't mean a larger real moment.", "The fillings of the 5f orbitals in these states weren't compared, so some of the difference between them may not be a coupling of the spins.", "r²SCAN can give a metal moments that are too large, or that the real one lacks, and can choose the wrong order."], "caution": "Some of these results are doubtful; see the notes after them.", "structure": {"cell": {"a": 4.839}, "sites": [["Pu", "3c", 0, 0.5, 0.5], ["Sn", "1a", 0, 0, 0], ["H", "1b", 0.5, 0.5, 0.5]], "relaxed_in": "r²SCAN", "starting_structure": "a calculated one from the Alexandria database"}, "values": {"magnetic_order": "ferromagnetic", "kind_of_order_is_decided_in_this_method": true, "net_moment_μB_per_formula_unit": 18.77, "magnetisation_T": 1.93, "site_moments_μB": {"Pu": 4.8, "Sn": -0.27, "H": 0.14}, "spin_polarisation_at_fermi_level_percent": 93, "with_spin_orbit": {"sizes_of_spin_moments_μB": {"Pu": 4.6, "Sn": 0.26}, "net_spin_moment_μB_per_formula_unit": 18.23}, "without_it_on_the_same_k_points": {"sizes_of_spin_moments_μB": {"Pu": 4.8, "Sn": 0.27}, "net_spin_moment_μB_per_formula_unit": 18.68}, "list_of_orders": [{"order": "parallel spins", "energy_meV_per_magnetic_atom": 0}, {"order": "spins opposed in 1/4 of the Pu–Pu pairs at 3.42 Å and half of the bridged Pu–Pu pairs at 4.84 Å", "energy_meV_per_magnetic_atom": 104}, {"order": "spins opposed in 1/3 of the Pu–Pu pairs at 3.42 Å and 1/3 of the bridged Pu–Pu pairs at 4.84 Å", "energy_meV_per_magnetic_atom": 149}]}, "ground_state": {"method": "r²SCAN", "program": "dft", "energy_above_hull_meV_per_atom": 0}, "notes_on_the_results": {"notes": ["By their coarse meshes of k-points, the list's energies can be several meV off.", "This is the lowest state found from six collinear starts. The list's distances and energies, per Pu, are from rougher runs with fewer k-points, on the structure relaxed from parallel spins. With the two compared states relaxed and with the full k-points, the best other state of short period (spins opposed in 1/3 of the Pu–Pu pairs at 3.42 Å and 1/3 of bridged Pu–Pu at 4.84 Å) lies 132 meV per Pu higher. An order that turns over less often, as with two layers up and two down, or unevenly, as with one spin in four, lies closer to parallel spins, at +92 meV per Pu with the full k-points, but isn't counted as the best other state. The list leaves out further states, from +311 up.", "It isn't a half-metal: the majority spin has a gap of 0.11 eV, but the Fermi level lies 0.06 eV above it. DFT can miss strong correlation in the 5f bands of plutonium, so the real states at the Fermi level may be quite different.", "Spin–orbit coupling takes the ground state's density of states at the Fermi level from 2.41 to 1.05 per eV per atom. So large a change may come from a sharp peak, and is then unreliable."]}}